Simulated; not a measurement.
{"formula": "AgGaS2", "space_group": "I-42d", "property": "the optical frequencies, with the atoms that move in each", "method": {"name": "lattice dynamics at Γ, starting from the crystal as relaxed in PBEsol", "program": "our DFT code", "run_in": "PBEsol", "as_run": ["Our DFT code calculated the vibrations at Γ by perturbation theory in PBEsol, for the relaxed crystal."], "in_general": "The harmonic frequencies at the zone centre of the primitive cell are calculated in the ground state's own method and magnetic order, for a metal or an insulator. They leave out the longitudinal shift, anharmonicity and the rest of the zone, so they can't show that a crystal is stable. Against 15 or more crystals' measurements, r²SCAN's and HSE06's highest frequency was typically 2 or 3% off, more if soft. Our DFT code gives the force constants, or VASP the forces on displaced atoms, from which our own scripts take them. The scripts impose the crystal's symmetry and the acoustic sum rule, and find the modes."}, "notes": ["Our DFT code calculated the vibrations at Γ by perturbation theory in PBEsol, for the relaxed crystal."], "structure": {"cell": {"a": 5.653, "c": 10.493}, "sites": [["Ag", "4a", 0, 0, 0], ["Ga", "4b", 0, 0, 0.5], ["S", "8d", 0.2816, 0.25, 0.125]], "relaxed_in": "PBEsol", "starting_structure": "a measured one from the Crystallography Open Database"}, "values": {"lowest_optical_vibration_at_Γ_in_cm⁻¹": 35, "highest_vibration_at_Γ_without_the_longitudinal_shift_in_cm⁻¹": 351}, "notes_on_the_results": {"notes": ["Optical vibrations at Γ in cm⁻¹, each with the element that has the largest share of its kinetic energy: 35 (×2, 80% Ag), 62 (90% Ag), 66 (47% Ag), 97 (×2, 50% Ga), 156 (×2, 58% Ga), 185 (74% Ga), 215 (81% S), 233 (×2, 84% S), 256 (100% S), 291 (100% S), 313 (×2, 62% S), 328 (79% S), 343 (100% S), 351 (81% S), 351 (×2, 82% S). In a polar crystal these are the transverse frequencies.", "Each element's frequency in cm⁻¹, if one of its atoms moved in every primitive cell, all in step, with the other atoms held, as a root mean square over sites and directions: Ag 92, Ga 198 and S 277. The root mean square of all the frequencies at Γ, with the three acoustic ones as zero, is 224 cm⁻¹."]}, "run_times": {"this_calculation": ["Our DFT code, PBEsol DFPT Γ-point phonons with their ground state, 2 runs (8 atoms): 2.1 min (147 k-points) and 6.6 min (600 k-points) on 16 vCPUs (Intel Xeon)."]}}